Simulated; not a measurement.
{"formula": "Ba2BiInSe5", "space_group": "Cmc2_1", "property": "relaxed structure and ground state", "method": {"name": "r²SCAN0", "program": "dft", "in_general": "The crystal is relaxed with density functional theory in a plane-wave PAW code, using r²SCAN0, a hybrid of r²SCAN with a quarter of exact exchange, with spin. DFT starts from a learned potential's guess (PET-MAD or PET-OMat) where that lies near the starting structure, and from the starting structure too where the guess goes far. A few collinear magnetic orders are tried wherever a moment survives, and the relaxation keeps the starting symmetry unless such an order lowers it. All this is at 0 K, for perfectly ordered crystals, without zero-point energy, spin–orbit coupling, a Hubbard U or long-range dispersion forces. Here r²SCAN relaxes each crystal first and searches its magnetic orders. r²SCAN0 then relaxes it again on a coarser k-mesh, and its energy is corrected to the usual mesh by the change that r²SCAN shows between the two. In HSE06, where we tested it, that leaves an error of about 2 meV per atom in an insulator, and up to 20 in a metal. Where both functionals give a crystal no moments and a gap of over 0.15 eV, and r²SCAN shows that the coarser mesh displaces its structure, that is corrected in the same way.", "caveats": ["Spin–orbit coupling, which is left out, may narrow this gap. In our tests on 266 insulators with bismuth, pooled over methods from PBE and r²SCAN to hybrids and G₀W₀, it took 0.45 eV off the gap in the median, and up to 1.7."]}, "values": {"volume_Å3_per_atom": 30.79, "density_g_per_cm3": 5.95, "formation_energy_eV_per_atom": -1.522, "band_gap_eV": 2.7, "least_direct_gap_eV": 3.07, "magnetic_order": "none"}, "structure": {"cell": {"a": 4.32, "b": 19.252, "c": 13.325}, "sites": [["Ba", "4a", 0, 0.1131, 0], ["Ba", "4a", 0, 0.1287, 0.3742], ["Bi", "4a", 0, 0.2167, 0.6624], ["In", "4a", 0, 0.4412, 0.2431], ["Se", "4a", 0, 0.0439, 0.6344], ["Se", "4a", 0, 0.284, 0.0189], ["Se", "4a", 0, 0.3139, 0.3174], ["Se", "4a", 0, 0.3558, 0.6846], ["Se", "4a", 0, 0.4964, 0.9108]], "relaxed_in": "r²SCAN0", "starting_structure": "a measured one from the Crystallography Open Database", "before_relaxation": {"space_group": "Cmc2_1", "cell": {"a": 4.328, "b": 19.117, "c": 13.181}, "sites": [["Ba", "4a", 0, 0.1128, 0], ["Ba", "4a", 0, 0.1284, 0.3758], ["Bi", "4a", 0, 0.218, 0.6638], ["In", "4a", 0, 0.4408, 0.2426], ["Se", "4a", 0, 0.0444, 0.6325], ["Se", "4a", 0, 0.2837, 0.0185], ["Se", "4a", 0, 0.3123, 0.321], ["Se", "4a", 0, 0.3587, 0.6855], ["Se", "4a", 0, 0.4965, 0.9127]]}}, "measured": ["Measured at an unlisted temperature: a = 4.328 Å, b = 19.117 Å and c = 13.181 Å (Lin et al., Journal of Materials Chemistry, 2012; COD 7215114). The relaxed volume is 1.6% larger. In the measured cell, the relaxed fractional coordinates put every atom within 0.06 Å of its measured place."], "notes_on_the_results": {"notes": ["Relaxed Ba₂BiInSe₅: space group Cmc2_1, 18 atoms in the primitive cell, 30.79 Å³ per atom, 5.95 g/cm³", "Neighbours: Ba1 and Ba2 have 8 Se at 3.27 to 3.83 Å. Bi has 6 Se at 2.69 to 3.35 Å [BiSe₆ octahedron, uneven bonds, angles 83 to 97°]. In has 4 Se (1 at 2.54, 2 at 2.62 and 1 at 2.64 Å) [InSe₄ tetrahedron, angles 96 to 116°]. Se1 has 2 In at 2.62 Å (111° apart), 1 Bi at 3.35 Å and 2 Ba at 3.51 and 3.83 Å. Se2 has 2 Bi at 2.89 Å (97° apart) and 3 Ba (1 at 3.30 and 2 at 3.35 Å). Se3 has 1 In at 2.64 Å, 2 Bi at 3.05 Å and 3 Ba (2 at 3.54 and 1 at 3.64 Å). Se4 has 1 Bi at 2.69 Å and 4 Ba (2 at 3.33 and 2 at 3.34 Å). Se5 has 1 In at 2.54 Å and 4 Ba (2 at 3.27 and 2 at 3.34 Å). The shortest Bi–In distance is 3.88 Å.", "Formation energy: −1.522 eV per atom, from bcc Ba (space group Im-3m), rhombohedral Bi (space group R-3m), tetragonal In (space group I4/mmm) and trigonal Se (space group P3_121).", "Magnetism: no moments.", "r²SCAN had relaxed the crystal to 31.07 Å³ per atom.", "Band gap (r²SCAN0): 2.70 eV, indirect, from a point near k = (0.26, 1, 0) to Γ. The least direct gap is 3.07 eV, at Γ. Spin–orbit coupling, which is left out, may narrow this gap. In our tests on 266 insulators with bismuth, pooled over methods from PBE and r²SCAN to hybrids and G₀W₀, it took 0.45 eV off the gap in the median, and up to 1.7. On this structure r²SCAN's gap is 1.50 eV, and its least direct gap is 1.77 eV. Here k is in the reciprocal axes of the conventional cell."]}, "run_times": {"this_calculation": ["r²SCAN single point, 4 runs (18 atoms): from 26 s (10 k-points) to 86 s (80 k-points) on 4 vCPUs (AMD EPYC), summing to 3.8 min.", "r²SCAN relaxation (18 atoms, 20 k-points, 7 steps): 14 s on 16 vCPUs (AMD EPYC).", "r²SCAN0 relaxation (18 atoms, 10 k-points, 7 steps): 2.2 min on 16 vCPUs (AMD EPYC).", "r²SCAN single point with band energies (18 atoms, 20 k-points, bands at 48 k-points): 14 s on 16 vCPUs (AMD EPYC).", "r²SCAN single point with band energies, 2 runs (18 atoms, 20 k-points, bands at 10 k-points): 31 to 63 s each on 4 vCPUs.", "r²SCAN0 single point with band energies (18 atoms, 20 k-points, bands at 1 k-point): 55 s on 32 vCPUs (AMD EPYC).", "Together these used 93 vCPU-minutes."]}}